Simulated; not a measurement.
{"formula": "Ca6Ag2P", "space_group": "P2_1/c", "property": "band gap", "method": {"name": "HSE06, without phonons or spin–orbit coupling", "program": "dft", "known_error": "In our tests HSE06 closed several narrow gaps, of up to 0.3 eV, and an optical one of 0.75 eV. A zero can also be false where the real crystal has a lower symmetry."}, "structure": {"cell": {"a": 7.064, "b": 7.95, "c": 12.575, "beta": 124.46}, "sites": [["Ca", "4e", 0.0981, 0.1881, 0.4371], ["Ca", "4e", 0.267, 0.676, 0.4382], ["Ca", "4e", 0.3867, 0.037, 0.2498], ["Ag", "4e", 0.2051, 0.109, 0.7516], ["P", "2a", 0, 0, 0]], "relaxed_in": "r²SCAN", "starting_structure": "a calculated one from the Alexandria database"}, "values": {"band_gap_eV": 0.0}, "ground_state": {"method": "r²SCAN", "program": "dft", "energy_above_hull_meV_per_atom": 69, "band_gap_eV": 0.0, "magnetic_order": "none"}, "run_times": {"this_property": ["HSE06 single point with band energies (18 atoms, 36 k-points, bands at 13 k-points): 45 s on 32 vCPUs (Intel Xeon)."]}}